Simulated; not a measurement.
{"material": "amorphous Hf₅₄La₄₆ oxide", "nominal_atomic_percent": {"Hf": 19.49, "La": 16.61, "O": 63.9}, "how_its_cells_were_made": "The learned potential PET-MAD-S 1.6 cooled 6 melts of about 97 atoms (starting temperature 4200 to 4500 K) at 96 to 280 K/ps, with its pressure corrected to DFT's, to 45% of their starting temperature, and then to 300 K in a few ps. VASP, in r²SCAN+rVV10 without spin, then relaxed each glass's atoms and volume at 0 K. Springs kept the hot anions from pairing. So fast a quench leaves more disorder than a real glass has, and the composition may really crystallise or unmix.", "cells": 6, "density": {"method": "The volume that VASP's r²SCAN+rVV10 gave after the learned potential's quench.", "known_error": "It was 4% from the measured density (root mean square) in 45 oxide glasses and dense films.", "g_per_cm3": 7.8}, "thermal_conductivity": {"method": "Calculated by the harmonic theory of Allen and Feldman, in r²SCAN+rVV10 without spin, by our plane-wave PAW DFT code. That relaxed each cell's atoms again at its volume, to 0.003 eV/Å, and found its force constants by perturbation theory, at 500 eV and Γ. They were interpolated to 4×4×4 wavevectors, with the long-ranged forces of the Born charges. A mode's diffusivity sums its couplings to the others by the heat flux, and we gave that sum's delta function a Gaussian's standard deviation of 0.97 to 1 meV, which is four spacings of the lower half of the modes. The modes have Bose–Einstein statistics, and the structure is frozen at every temperature. Anharmonicity, the long free paths of sound waves, any electrons' heat and a film's interfaces are left out.", "known_error": "It usually reads low, and it failed its check on films. For about 55 bulk oxide glasses at room temperature, it gave a median 0.8 of the measured value, and 0.65 to 1.1 for eight in ten. About a quarter of those were measured as diffusivities, which we multiplied by our own heat capacities. For 19 oxide and nitride films the median was 0.8 too, but that range was 0.5 to 1.6, and it predicted the changes between one laboratory's films no better than assuming none. In–Zn and In–Ga–Zn oxides read 0.45 to 0.75, and no oxide of Hf or Zr could be checked. Other temperatures are nearly unchecked, and the cold values can be much lower still, as Si₃N₄'s was at 100 K.", "numerical_tests": "In tests on three to fourteen oxide cells each, other k-points, a higher cutoff or HSE06 moved the value at 300 K by under 2%. Twice the atoms moved Al₂O₃'s by 2%, and SiO₂'s by −1 ± 8%. VASP's force constants, with our own sum, agreed within 3% in two cells.", "cautions": ["Some of these results are doubtful; see the notes after them."], "at_300_k_w_per_m_k": 0.752, "its_standard_error_over_the_cells": 0.009, "by_cell_at_300_k_w_per_m_k": {"1": 0.752, "2": 0.736, "3": 0.721, "4": 0.76, "5": 0.783, "6": 0.76}, "thermal_diffusivity_at_300_k_mm2_per_s": 0.328, "by_temperature_w_per_m_k": {"100 K": 0.408, "150 K": 0.543, "200 K": 0.64, "250 K": 0.706, "300 K": 0.752, "400 K": 0.807, "500 K": 0.837, "600 K": 0.854}, "notes_on_the_results": {"cautions": ["In cell 6, the Bragg reflections are near or over our limit for a glass, so there may be some crystalline order.", "In cell 5, some interpolated modes away from Γ are imaginary, and are left out."]}}, "minimum_thermal_conductivity": {"method": "Cahill and Pohl's formula, for comparison, with the speeds of sound from Voigt's averages of VASP's r²SCAN+rVV10 elastic constants. For those a learned potential proposed how the ions follow a strain.", "known_error": "For about 75 oxides and nitrides, the value at 300 K was a median 1.0 times the measured one, and 0.7 to 1.6 for eight in ten. Such cells' Young's moduli average about a fifth under the measured ones, so the speeds are probably a tenth low.", "longitudinal_and_transverse_speeds_km_per_s": [4.47, 2.31], "at_300_k_w_per_m_k": 0.78, "at_high_temperature_w_per_m_k": 0.85}, "thermodynamics": {"method": "Our harmonic sums over the same r²SCAN+rVV10 modes of our DFT code, at constant volume.", "known_error": "They weren't checked against measurements. They leave out anharmonicity, expansion, the glass transition and the configurational entropy.", "heat_capacity_j_per_g_k": {"100 K": 0.138, "150 K": 0.197, "200 K": 0.241, "250 K": 0.272, "300 K": 0.294, "400 K": 0.321, "500 K": 0.335, "600 K": 0.344}, "vibrational_entropy_at_300_k_j_per_k_and_mole_of_atoms": 23.3, "zero_point_energy_mev_per_atom": 58.8}, "vibrations": {"method": "Our sums over the same harmonic r²SCAN+rVV10 modes and Allen–Feldman diffusivities of our DFT code, with the cells pooled. A participation ratio is 1 where all atoms share a mode's energy equally.", "known_error": "They weren't checked against measurements. In four cells of various glasses, VASP's wavenumbers agreed within about 5 cm⁻¹ (root mean square). So small a cell describes the lowest band poorly, and overstates a localised mode's participation ratio.", "columns": ["per cent of the modes", "their mean diffusivity in mm²/s", "per cent of the conductivity at 300 K", "their mean participation ratio at Γ", "per cent of the infrared intensity at Γ, by the Born charges of every cell"], "by_wavenumber_per_cm": {"0 to 50": [2.9, 0.711, 7.7, 0.2, 0.3], "50 to 100": [10.6, 0.456, 18.2, 0.26, 1.5], "100 to 150": [11.9, 0.376, 16.5, 0.29, 2.9], "150 to 200": [10.2, 0.291, 10.6, 0.35, 5.7], "200 to 250": [8.5, 0.227, 6.6, 0.37, 7.9], "250 to 300": [7.6, 0.265, 6.7, 0.34, 20.3], "300 to 350": [7.6, 0.308, 7.3, 0.33, 17.9], "350 to 400": [7.4, 0.313, 6.8, 0.33, 13.7], "400 to 450": [6.9, 0.293, 5.5, 0.3, 9.5], "450 to 500": [6.4, 0.283, 4.5, 0.28, 6.2], "500 to 550": [6.0, 0.289, 4.0, 0.28, 5.5], "550 to 600": [4.9, 0.273, 2.8, 0.26, 3.8], "600 to 650": [2.6, 0.276, 1.4, 0.23, 2.2], "650 to 700": [2.8, 0.195, 0.9, 0.2, 1.1], "700 to 750": [2.3, 0.122, 0.4, 0.15, 0.9], "750 to 800": [1.3, 0.048, 0.1, 0.06, 0.6], "800 to 850": [0.2, 0.013, 0.0, 0.03, 0.1]}}, "dielectric_response": {"method": "Perturbation theory in r²SCAN+rVV10 by our DFT code, on a shifted 2×2×2 mesh, with the ions' part from the harmonic modes at Γ. One soft mode can dominate that part in a cell, so these are medians over every cell.", "known_error": "These weren't themselves checked against measurements. In 356 oxide cells both constants were a median 2% above those of a method in VASP, whose static constant erred by about 25% against measured oxides. That one was 1.6 to 1.8 times too high for five of nine films with much La or Zr, and only 0.4 to 0.6 of the four highest measured constants, those of Nb₂O₅, SrTa₂O₆, LaLuO₃ and a bismuth borate.", "electronic_dielectric_constant": 4.25, "static_dielectric_constant": 24.2, "mean_born_charges_e": {"Hf": 4.83, "La": 4.2, "O": -2.56}}, "notes_on_the_results": {"remarks": ["1 of the 6 melts showed Bragg peaks at first, and ended amorphous only when cooled again, faster."]}, "run_times": ["r²SCAN+rVV10 relaxation, perturbation theory with a field and Allen–Feldman sums in our DFT code, 6 runs (97 atoms): 784 to 957 s each on 16 vCPUs (AMD EPYC)."]}